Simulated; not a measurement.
{"formula": "CeTe3", "space_group": "Cmcm", "property": "sound speeds, the Debye temperature, and rough estimates of the thermal conductivity", "method": {"name": "Christoffel's equation for sound, starting from the crystal as relaxed in BLYP", "program": "dft", "in_general": "The elastic constants, from strained cells in the ground state's own method, give the speeds and the Debye temperature. Cahill's model gives the conductivity of a glass, and Slack's formula a rough one for the crystal, with no scattering calculated and the anharmonicity guessed from Poisson's ratio. In our test on 51 measured crystals, with r²SCAN's elastic constants, Slack's was typically off by a factor of 2.6, either way. The ground state's own program gives the stresses. Our own scripts fit the elastic constants to them, and apply the published formulas.", "caveats": ["The ground state's runs didn't search the filling of the open d or f shell, so a state of lower energy, perhaps with a gap, may have been missed."]}, "caution": "Some of these results are doubtful; see the notes after them.", "values": {"longitudinal_sound_speed_of_a_polycrystal_in_km/s": null, "shear_sound_speed_of_a_polycrystal_in_km/s": null, "Debye_mean_of_the_sound_speeds_in_km/s": null, "highest_sound_speed_in_any_direction_in_km/s": null, "lowest_sound_speed_in_any_direction_in_km/s": null, "acoustic_impedance_of_a_polycrystal_in_MRayl": null, "Debye_temperature_from_the_elastic_constants_in_K": null, "least_lattice_thermal_conductivity_at_300_K_by_Cahill's_model_in_W/(m_K)": null, "lattice_thermal_conductivity_at_300_K_by_Slack's_formula_in_W/(m_K)": null}, "structure": {"cell": {"a": 4.505, "b": 37.599, "c": 4.559}, "sites": [["Ce", "4c", 0, 0.1922, 0.25], ["Te", "4c", 0, 0.2823, 0.25], ["Te", "4c", 0, 0.6245, 0.25], ["Te", "4c", 0, 0.8756, 0.25]], "relaxed_in": "BLYP", "starting_structure": "a calculated one from the Materials Project"}, "notes_on_the_results": {"notes": ["Sound, from the elastic constants by the DFT code's BLYP: not settled. The energy jumps in a strained cell, as it does where the electrons end in another state, so the stresses give no reliable elastic constants."], "on_the_method": {"caveats": ["Its layers, chains or molecules are all but unbound in this functional, so its volume probably depends on where the relaxation stopped."]}}, "run_times": {"this_calculation": ["BLYP relaxation in a fixed cell for the elastic constants, 7 runs (8 atoms, 12×12×12 k-mesh, spin-polarised, cell with vacuum): from 4.2 min (3 steps) to 18 min (4 steps) on 16 vCPUs, summing to 86 min.", "BLYP single point for the elastic constants (8 atoms, 12×12×12 k-mesh, spin-polarised, cell with vacuum): 2.5 min on 16 vCPUs (AMD EPYC).", "Together these used 24 vCPU-hours."]}}